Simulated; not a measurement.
{"material": "amorphous Ge₃₆As₂₉Se₃₅", "family": "infrared chalcogenide glasses", "design": {"base": "Ge", "second": "Se", "second_percent": 35, "third": "As", "third_percent": 29, "fourth": null, "fourth_percent": 0}, "nominal_atomic_percent": {"As": 29.0, "Ge": 36.0, "Se": 35.0}, "method": "One cell of this glass, which learned potentials quenched from the melt and DFT then relaxed. One cell's values scatter about the glass's. The melts were cooled under a load, which was chosen to bring six trial glasses near their measured densities. So fast a quench leaves more disorder than a real glass has, and the composition may really crystallise or unmix. VASP then calculated the cells in r²SCAN+rVV10 at one k-point, without spin. A cell counts as relaxed if no force is over 0.15 eV/Å. A learned potential proposes how the ions follow a strain or a field, and directions in which it slides are pinned. That can leave one cell's modulus a fifth too high. The moduli are Voigt's averages, an upper bound. Neighbours are counted within 0.4 Å of the sum of their covalent radii but not across four-membered rings, and their means are over the atoms. The mean bond length averages each kind of bond's median. The formation energy is from the elements' crystals and molecules, whose runs had their own cutoff and k-meshes, with no correction. The electrons' responses are plain r²SCAN's. The spectrum is of independent electrons on a finer mesh, with the empty bands raised by HSE06's shift. Tauc's line is fitted where α is 100,000 to 400,000 per cm. The index is at 1550 nm, from that spectrum alone. The index leaves out the defects' absorption, below the Tauc gap or under 0.25 eV in r²SCAN. A nearly gapless cell's index can be a fifth from the others'.", "check_against_measurements": {"summary": "Against measurements on chalcogenide films and glasses, this method's mean error, and its root-mean-square error in a change, were: density 3% low and 4% (32 cases, and 1 with no value); Young's modulus 14% low and 20% (32 cases); index 7% high and 11% (18 cases); dielectric constant κ 4% high and 24% (8 cases, and 2 with no value); Tauc gap 22% low and 29% (27 cases). Over amorphous materials of all sorts, they were 1% high and 2% for 50 bond lengths, and 1% high and 13% for 53 coordination numbers. Between like materials the Tauc gap did no better than predicting no change. There were too few cases to judge dielectric constant κ. No formation energy or thermal conductivity was compared.", "properties": {"density": {"bar": "met", "least_change_taken_as_resolved": "10%"}, "Young's modulus": {"bar": "missed, with an error in a change of 20%, against a bar of 13% and 44% for predicting no change", "least_change_taken_as_resolved": "22%"}, "refractive index": {"bar": "missed, with an error in a change of 11%, against a bar of 3.5% and 22% for predicting no change", "least_change_taken_as_resolved": "13%"}, "mean bond length": {"bar": "missed, with an error in a change of 2.7% among films, against a bar of 2% and 22% for predicting no change", "least_change_taken_as_resolved": "4%"}, "mean coordination number": {"bar": "missed, with an error in a change of 13% (15% among films), against a bar of 10% and 69% for predicting no change", "least_change_taken_as_resolved": "17%"}}, "failed": {"Tauc gap, between like materials": "an error in a change of 29%, against a bar of 9% and 24% for predicting no change"}}, "atoms_in_the_cell": {"As": 28, "Ge": 35, "Se": 34}, "density_g_per_cm3": 4.781, "youngs_modulus_gpa": 33.455, "mean_coordination": 2.99, "mean_bond_length_angstrom": 2.45, "formation_energy_ev_per_atom": -0.069, "static_dielectric_constant": 14.955, "refractive_index": 3.406, "tauc_gap_ev": 0.993, "bulk_modulus_gpa": 22.647, "shear_modulus_gpa": 13.341, "electronic_dielectric_constant": 10.347, "hse06_gap_between_levels_at_gamma_ev": 1.307, "failures": [], "structure_from_the_learned_potential": {"cubic_cell_side_angstrom": 13.607, "positions_angstrom": {"As": [[7.639, 1.053, 12.622], [13.444, 6.134, 0.888], [0.972, 2.622, 6.191], [2.425, 9.284, 12.705], [3.125, 3.215, 3.28], [9.045, 0.598, 1.948], [1.413, 6.981, 7.993], [0.747, 3.564, 3.988], [8.104, 10.331, 7.946], [2.524, 7.19, 5.817], [13.199, 4.166, 7.576], [0.08, 9.9, 12.509], [9.847, 11.102, 4.691], [5.821, 10.91, 8.726], [1.74, 6.831, 2.314], [12.202, 6.637, 4.897], [13.24, 10.078, 6.201], [12.991, 11.688, 0.572], [5.934, 11.23, 11.228], [1.695, 12.408, 1.168], [2.904, 10.3, 1.3], [1.892, 9.563, 5.267], [11.418, 4.496, 5.858], [7.142, 1.308, 3.388], [12.629, 9.954, 2.344], [8.849, 0.575, 9.202], [8.68, 10.088, 2.766], [12.712, 9.094, 10.36]], "Ge": [[12.868, 7.775, 6.957], [7.391, 6.164, 13.196], [12.578, 8.393, 0.491], [1.768, 12.348, 9.295], [6.865, 2.698, 6.34], [12.466, 1.836, 1.241], [3.194, 11.291, 11.303], [9.789, 5.795, 7.215], [13.352, 10.877, 8.61], [7.377, 8.588, 6.321], [1.304, 9.19, 2.865], [1.096, 3.599, 12.452], [7.938, 12.238, 12.529], [3.369, 2.947, 6.675], [12.348, 2.279, 8.963], [5.277, 0.918, 0.037], [8.297, 0.685, 6.811], [6.608, 5.057, 2.749], [8.13, 4.079, 8.094], [6.658, 8.96, 11.631], [3.268, 2.253, 9.976], [10.404, 9.459, 11.34], [0.903, 5.975, 4.428], [6.96, 1.67, 10.365], [6.677, 9.605, 4.164], [7.927, 11.951, 6.074], [12.45, 3.018, 11.448], [4.641, 7.916, 1.029], [12.364, 0.262, 7.343], [10.393, 13.325, 3.768], [4.805, 8.631, 8.889], [7.871, 12.069, 1.435], [0.742, 0.06, 5.663], [4.576, 0.798, 6.255], [9.66, 3.681, 0.207]], "Se": [[2.426, 9.079, 8.723], [8.557, 8.23, 10.375], [5.811, 11.668, 4.983], [9.882, 2.745, 9.245], [5.581, 12.625, 1.615], [12.637, 0.023, 2.891], [3.452, 3.302, 12.054], [3.407, 4.193, 8.657], [5.144, 5.512, 0.575], [7.023, 8.661, 0.336], [6.06, 2.7, 1.812], [3.385, 0.923, 3.994], [5.159, 7.936, 3.463], [11.73, 1.093, 12.703], [10.349, 8.262, 13.384], [8.85, 6.995, 5.382], [2.612, 12.671, 7.03], [1.155, 2.412, 0.919], [11.113, 7.31, 8.549], [5.746, 7.146, 7.301], [10.071, 11.797, 11.568], [5.005, 7.43, 10.949], [10.553, 1.138, 5.817], [1.155, 1.106, 9.806], [11.176, 4.892, 12.109], [1.24, 5.969, 12.577], [11.295, 12.093, 8.465], [6.861, 4.08, 10.157], [8.79, 5.733, 1.606], [4.217, 4.452, 5.036], [11.16, 3.49, 2.188], [2.558, 13.16, 12.696], [4.935, 0.624, 9.528], [8.225, 3.265, 4.404]]}}, "structure_relaxed_by_dft": {"cubic_cell_side_angstrom": 13.651, "positions_angstrom": {"As": [[7.404, 1.017, 12.652], [13.637, 6.151, 0.954], [0.853, 2.728, 6.099], [3.083, 9.096, 0.226], [2.984, 3.322, 3.107], [8.995, 0.635, 1.898], [1.355, 6.838, 8.099], [0.618, 3.638, 3.872], [8.109, 10.435, 8.052], [2.433, 7.137, 5.938], [13.127, 4.276, 7.52], [0.376, 9.872, 12.387], [9.836, 11.26, 4.721], [5.78, 10.935, 8.847], [1.788, 6.964, 2.425], [12.208, 6.745, 4.963], [13.156, 10.066, 6.442], [13.128, 11.578, 0.386], [5.889, 11.126, 11.351], [1.662, 12.445, 1.17], [2.997, 10.626, 2.117], [1.733, 9.525, 5.522], [11.357, 4.573, 5.794], [6.999, 1.337, 3.24], [12.634, 9.966, 2.22], [8.942, 0.669, 9.288], [8.702, 10.184, 2.828], [12.759, 9.278, 10.382]], "Ge": [[12.871, 7.741, 7.128], [7.519, 6.069, 13.253], [12.855, 8.4, 0.352], [2.142, 12.358, 9.169], [6.79, 2.786, 6.355], [12.479, 1.735, 1.103], [3.192, 10.546, 11.77], [9.775, 5.849, 7.246], [13.502, 11.079, 8.725], [7.367, 8.715, 6.4], [1.191, 9.288, 3.113], [1.161, 3.549, 12.451], [7.84, 12.252, 12.551], [3.278, 2.968, 6.557], [12.294, 2.409, 8.919], [5.039, 0.85, 0.059], [8.304, 0.804, 6.891], [6.811, 4.979, 2.9], [8.135, 4.115, 8.079], [6.776, 8.909, 11.636], [3.301, 2.204, 9.881], [10.468, 9.506, 11.35], [0.836, 6.01, 4.454], [6.936, 1.684, 10.345], [6.698, 9.773, 4.239], [7.942, 12.086, 6.177], [12.571, 3.051, 11.392], [5.085, 8.039, 1.087], [12.381, 0.347, 7.367], [10.367, 13.477, 3.751], [4.779, 8.608, 8.982], [7.853, 12.119, 1.419], [0.578, 0.227, 5.552], [4.386, 0.79, 5.995], [9.747, 3.681, 0.038]], "Se": [[2.394, 8.934, 8.917], [8.641, 8.202, 10.361], [5.811, 11.824, 5.103], [9.892, 2.887, 9.396], [5.585, 12.758, 1.762], [12.583, 13.611, 2.79], [3.508, 3.275, 11.967], [3.47, 4.164, 8.578], [5.139, 5.744, 0.534], [7.338, 8.637, 0.314], [6.035, 2.863, 1.654], [3.203, 0.972, 3.744], [5.102, 8.167, 3.492], [11.717, 1.103, 12.568], [10.571, 8.189, 13.317], [8.88, 7.162, 5.448], [2.507, 12.788, 6.71], [1.157, 2.197, 0.785], [11.163, 7.12, 8.735], [5.756, 7.22, 7.328], [9.999, 11.826, 11.631], [5.042, 7.4, 11.045], [10.535, 1.232, 5.823], [1.255, 1.033, 9.678], [11.367, 4.955, 12.081], [1.431, 5.91, 12.716], [11.384, 12.247, 8.588], [6.864, 4.094, 10.155], [8.912, 5.647, 1.615], [4.163, 4.432, 4.885], [11.216, 3.44, 2.029], [2.644, 12.762, 12.664], [5.012, 0.634, 9.312], [8.211, 3.247, 4.365]]}}, "run_times": ["melt and quench on a learned NEP in LAMMPS, and an anneal on PET-MAD-S 1.6, 6 runs (97 to 103 atoms): 1,041 to 1,519 s each on 4 vCPUs (AMD EPYC).", "r²SCAN+rVV10 relaxation in VASP, 6 runs (97 to 103 atoms): 498 to 1,416 s each on 16 vCPUs (AMD EPYC, Intel Xeon).", "r²SCAN response to a field in VASP, 3 runs (97 to 103 atoms): 2,413 to 2,720 s each on 16 vCPUs (AMD EPYC).", "r²SCAN+rVV10 force constants in VASP, 3 runs (97 to 103 atoms): 401 to 650 s each on 16 vCPUs (AMD EPYC).", "r²SCAN+rVV10 elastic constants in VASP, 6 runs (97 to 103 atoms): 612 to 1,636 s each on 16 vCPUs (AMD EPYC, Intel Xeon).", "HSE06 levels in VASP, 4 runs (97 to 103 atoms): 112 to 246 s each on 16 vCPUs (AMD EPYC, Intel Xeon).", "r²SCAN optical spectrum in VASP, 4 runs (97 to 103 atoms): 347 to 657 s each on 16 vCPUs (AMD EPYC, Intel Xeon).", "r²SCAN response to a field in VASP, with no result: 128 s on 16 vCPUs (AMD EPYC)."]}